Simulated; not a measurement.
{"material": "Pm-3m FeRh(110) on F-43m GaSb(110)", "family": "metals on semiconductors and insulators", "design": {"substrate": "GaSb", "film": "FeRh", "fit": 1}, "method": "One abrupt interface between two stoichiometric slabs in vacuum, at 0 K, with the film strained to the substrate. Indices are on the axes of each space group's standard setting. Each crystal was relaxed beforehand in r²SCAN+rVV10 in VASP. The learned potential PET-MAD ranked its faces and endings, and with D3 chose the arrangement, and but for magnetic metals and some other magnets set the film's thinning and inner displacements and each slab's far face, which DFT holds as they are. r²SCAN+rVV10 in our DFT code (PAW, 480 eV, dipole correction) relaxed up to 6 Å on each side of the interface, and the same atoms of each slab alone, for up to three pairs of endings. The values are those of the pair with the highest work of separation less the cost of its two cuts, which is the potential's less what the bare slabs gain in DFT. Band edges are those of the unstrained bulk crystals in HSE06, plus any spin–orbit shift from r²SCAN in VASP, lined up by the atoms' potentials in each slab's middle, and followed to the interface along any field there.", "check_against_measurements": {"summary": "The barriers were compared with published measurements on 249 pairs, whatever face was measured and with a pair's two barriers related by its measured gap, and were 0.45 eV off for electrons and 0.53 for holes (root mean square), with the largest misses on wide gaps. Their differences between two substrates under one metal beat predicting none, though for electrons only narrowly without the gaps of over 5 eV, but those between two metals on one substrate didn't: they were 0.44 eV off against 0.38, though 70% of those measured at 0.2 eV or more had the right sign. The works were compared with those of 62 pairs, mostly from liquid drops on ceramics or glass and then raised by 28% (the median by which the solid metals' calculated surface energies exceed their liquids' measured surface tensions), and were 0.76 J/m² too high on average, most of all on nitrides, SiC and diamond, and their differences were worse than predicting none (1.04 against 0.54 J/m²). The dipole is unchecked. Where two metals' barriers were calculated to differ by 0.65 eV or more, the measured difference was typically a third of that, so a ranking of metals is the calculation's, and may not hold in real contacts. The 25 electron barriers that were calculated at 0.6 eV or less, with 1.5 eV or more for holes, were 0.5 eV too low on average. About a fifth of the library was added after this comparison: most of its magnets, ordered alloys and semimetals, every crystal of over 24 atoms, and those with Pr, Nd or a noble gas. Eleven electron barriers with those metals, seven of them Cr's, were then 0.77 eV off, or 0.43 without Cr on BN, which was 2.2 eV too low. Three more were stopped unfinished.", "properties": {"electron barrier": {"bar": "missed, with an error in a change of substrate of 0.63 eV, against a bar of 0.40 and 1.31 for predicting no change", "least_change_taken_as_resolved": "0.65 eV"}, "hole barrier": {"bar": "missed, with an error in a change of substrate of 0.80 eV, against a bar of 0.40 and 1.71 for predicting no change", "least_change_taken_as_resolved": "0.8 eV"}}, "failed": {"a barrier's change between two metals on one substrate": "an error of 0.44 eV, against a bar of 0.40 and 0.38 for predicting no change", "work of separation": "an error in a change of 1.04 J/m², against a bar of 0.45 and 0.54 for predicting no change"}}, "known_limit": "Against measurements of liquid metals on crystals with a gap, this method's works of separation did worse than predicting no change. They are those of ideal, clean faces, and can be many times the measured ones, above all on diamond, SiC and nitrides. Our DFT code often warns that a k-mesh, which is shifted off Γ, lacks the crystal's symmetry. For 107 bulk crystals with that warning, the HSE06 gaps were within 0.1 eV of VASP's. Its effect on the slabs is untested.", "warnings": ["r²SCAN often makes a magnetic metal's moments too large, as it may FeRh's.", "Nothing tests how far the two crystals would react in time, or whether this interface could be grown. Other faces, endings or oxygen contents can give very different values."], "substrate": {"formula": "GaSb", "space_group": "F-43m", "lattice_lengths_A": [6.11, 6.11, 6.11], "face": "(110)", "cells_in_the_ending": 1, "outer_planes_before_relaxing": "GaSb, GaSb at 2.2 Å", "on_the_relaxed_bare_face": "each element's outermost atom lies at a depth of 0.0 Å for Sb and 0.8 Å for Ga", "hse06_gap_eV": 0.61, "r2scan_rvv10_gap_without_spin_orbit_coupling_eV": 0.49, "spin_orbit_coupling_included": true, "bare_ionisation_energy_eV": 4.56, "bare_electron_affinity_eV": 3.95}, "film": {"formula": "FeRh", "space_group": "Pm-3m", "lattice_lengths_A": [2.984, 2.984, 2.984], "face": "(110)", "cells_in_the_ending": 1, "outer_planes_before_relaxing": "FeRh, FeRh at 2.1 Å", "on_the_relaxed_bare_face": "each element's outermost atom lies at a depth of 0.0 Å for Fe and 0.1 Å for Rh", "note": "The lattice lengths are the unstrained crystal's, and the bare levels the strained film's.", "bare_work_function_eV": 4.77}, "fit": "2 cells of FeRh(110) on 1 of GaSb(110), with [1-10] along [1-10], in 26.4 Å² and 46 atoms; the film is strained by +2.4% and +2.4% in the plane and −2.6% along its normal", "values": {"electron_barrier_eV": 0.36, "hole_barrier_eV": 0.25, "work_of_separation_J_per_m2": 2.16, "shortest_distance_across_A": 2.47, "interface_dipole_eV": 0.46}, "standard_errors": {}, "definitions": {"electron_barrier_eV": "The substrate's conduction edge less the Fermi level.", "hole_barrier_eV": "The Fermi level less the substrate's valence edge.", "work_of_separation_J_per_m2": "The energy to part the interface into two relaxed slabs, with the film still strained.", "shortest_distance_across_A": "The shortest distance between an atom of the substrate and one of the film.", "interface_dipole_eV": "How far joining raises the film's levels against the substrate's, from where a common vacuum level puts them."}, "search": ["the learned potential PET-MAD, with D3's dispersion, relaxed 32 placings, and has a work of separation of 2.23 J/m² for this one", "GaSb ends, before relaxing and in one cell of its face, in GaSb, GaSb at 2.2 Å", "FeRh ends, before relaxing and in one cell of its face, in FeRh, FeRh at 2.1 Å", "the potential has no spin, and was given V in place of Fe", "in the search, magnetic FeRh kept its bulk's structure throughout"], "other_endings": [], "bonding": "shortest distance across 2.47 Å (Rh–Ga, the film's atom first); contacts within 1.17 times their covalent radii and 0.7 Å of both atoms' shortest: Rh–Ga 7.6 per nm² at 2.47–2.66 Å, Fe–Sb 7.6 per nm² at 2.63–2.76 Å, Fe–Ga 3.8 per nm² at 2.65 Å, Rh–Sb 3.8 per nm² at 2.83 Å", "magnetism": ["bulk FeRh is ferromagnetic, with 3.4 µB on Fe and 1.1 µB on Rh and 4.4 µB for each formula unit, which came lowest from 4 collinear starts in VASP's r²SCAN before it was relaxed, by 55 meV for each magnetic atom; longer and non-collinear orders weren't tried, and the real crystal's may differ", "in our DFT code's spheres, which differ from VASP's, its magnetic atoms nearest the interface have 3.3 to 3.4 µB on Fe, against 3.5 µB on Fe at the bare face; inside the slab they have 3.4 µB on Fe", "with spins started as in the bulk, the joined cell has 52.8 µB, and its parts 52.7"], "moments_of_the_structures_atoms_bohr_magnetons": [0.0, 0.0, 0.0, 0.0, 0.0, 0.0, 0.0, 0.0, 0.0, 0.0, 0.0, 0.0, 0.0, 0.0, 0.0, 0.0, 0.0, 0.0, 0.03, 0.01, -0.0, 0.04, 3.47, 1.04, 3.47, 1.09, 3.45, 1.09, 3.46, 1.1, 3.46, 1.12, 3.36, 0.9, 3.47, 1.04, 3.47, 1.09, 3.45, 1.1, 3.46, 1.1, 3.43, 1.08, 3.33, 0.89], "structure": {"cell_A": [[4.32, 0.0, 0.0], [0.0, 6.11, 0.0], [0.0, 0.0, 48.0]], "symbols": "Ga Sb Ga Sb Ga Sb Ga Sb Ga Sb Ga Sb Ga Sb Ga Sb Ga Sb Ga Sb Ga Sb Fe Rh Fe Rh Fe Rh Fe Rh Fe Rh Fe Rh Fe Rh Fe Rh Fe Rh Fe Rh Fe Rh Fe Rh", "substrate_atoms": 22, "positions_from_the_learned_potential_A": [[4.31, 0.46, 7.58], [2.15, 1.74, 6.8], [2.16, 3.03, 9.14], [0.0, 4.57, 9.27], [0.0, 0.01, 11.41], [2.16, 1.55, 11.37], [2.16, 3.05, 13.56], [0.0, 4.58, 13.56], [0.0, 0.0, 15.72], [2.16, 1.53, 15.72], [2.16, 3.05, 17.88], [0.0, 4.58, 17.88], [0.0, 0.0, 20.04], [2.16, 1.53, 20.04], [2.16, 3.05, 22.2], [0.0, 4.58, 22.2], [4.31, 6.11, 24.35], [2.15, 1.52, 24.35], [2.17, 3.09, 26.46], [0.01, 4.6, 26.53], [4.24, 5.87, 28.85], [2.05, 1.64, 28.71], [0.46, 0.07, 41.2], [2.62, 1.6, 41.2], [2.62, 0.07, 39.14], [0.46, 1.6, 39.14], [0.46, 0.07, 37.09], [2.62, 1.6, 37.09], [2.62, 0.07, 35.03], [0.46, 1.6, 35.03], [0.46, 0.07, 32.98], [2.62, 1.6, 32.98], [2.62, 0.07, 30.92], [0.46, 1.6, 30.92], [0.46, 3.12, 41.2], [2.62, 4.65, 41.2], [2.62, 3.12, 39.14], [0.46, 4.65, 39.14], [0.46, 3.12, 37.09], [2.62, 4.65, 37.09], [2.62, 3.12, 35.03], [0.46, 4.65, 35.03], [0.46, 3.12, 32.98], [2.62, 4.65, 32.98], [2.62, 3.12, 30.92], [0.46, 4.65, 30.92]], "relaxed_positions_A": [[4.31, 0.46, 7.58], [2.15, 1.74, 6.8], [2.16, 3.03, 9.14], [0.0, 4.57, 9.27], [0.0, 0.01, 11.41], [2.16, 1.55, 11.37], [2.16, 3.05, 13.56], [0.0, 4.58, 13.56], [0.0, 0.0, 15.72], [2.16, 1.53, 15.72], [2.16, 3.05, 17.88], [0.0, 4.58, 17.88], [0.0, 0.0, 20.04], [2.16, 1.53, 20.04], [2.16, 3.05, 22.2], [0.0, 4.58, 22.2], [4.34, 6.12, 24.36], [2.18, 1.53, 24.36], [2.19, 3.1, 26.47], [0.03, 4.61, 26.53], [4.37, 5.82, 28.87], [2.18, 1.54, 28.66], [0.45, -0.1, 41.15], [2.61, 1.43, 41.15], [2.61, -0.1, 39.1], [0.45, 1.43, 39.1], [0.45, -0.1, 37.04], [2.61, 1.43, 37.04], [2.6, -0.09, 34.96], [0.44, 1.43, 34.98], [0.43, -0.09, 32.9], [2.6, 1.44, 32.88], [2.55, -0.16, 30.79], [0.41, 1.44, 30.86], [0.45, 2.96, 41.15], [2.61, 4.49, 41.15], [2.61, 2.96, 39.1], [0.45, 4.49, 39.1], [0.45, 2.96, 37.04], [2.61, 4.49, 37.04], [2.6, 2.95, 34.97], [0.44, 4.49, 34.98], [0.44, 2.94, 32.89], [2.59, 4.48, 32.93], [2.57, 3.08, 30.76], [0.41, 4.51, 30.94]], "largest_force_eV_per_A": 0.068}, "notes_on_the_results": {"warnings": ["Real FeRh is ferromagnetic only above about 370 K, and an antiferromagnet below that (Barton et al., Sci. Rep. 7, 44397)."]}, "run_times": ["structure search with the learned potential PET-MAD and D3 (46 atoms): 73 s on 16 vCPUs (Intel Xeon).", "r²SCAN+rVV10 potentials and edges of a bulk crystal in our DFT code (2 atoms): 4 s on 16 vCPUs (AMD EPYC).", "HSE06 band edges of a bulk crystal in our DFT code (2 atoms): 8 s on 16 vCPUs (AMD EPYC).", "r²SCAN+rVV10 relaxation of a slab in our DFT code, 3 runs (22 to 46 atoms): 33 to 653 s each on 16 vCPUs (AMD EPYC, Intel Xeon).", "r²SCAN+rVV10 single point of a slab in our DFT code, 3 runs (22 to 46 atoms): 51 to 1,652 s each on 16 vCPUs (Intel Xeon)."]}